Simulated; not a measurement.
{"formula": "Cd4Be3Si3O12Te", "space_group": "P-43n", "property": "refractive index and optical absorption", "method": {"name": "r²SCAN by independent particles, moved to HSE06's gap, without excitons, local fields, phonons or spin–orbit coupling", "program": "dft", "known_error": "In our tests on 54 crystals with direct gaps over 1.2 eV, it missed the refractive index measured below the gap by 3% on average, while Abbe numbers were about a quarter too high, and absorption near the edge was often only half the measured."}, "notes": ["The remaining notes are on the crystal's structure and ground state.", "The gap in r²SCAN is typically 20 to 30% too narrow, by our tests.", "With spin–orbit coupling a gap in r²SCAN is usually too narrow, so it needn't be nearer the real one than the gap without."], "caution": "Some of these results are doubtful; see the notes after them.", "values": {"refractive_index_at_long_wavelengths": 1.83, "electronic_permittivity": 3.34, "refractive_index_at_589_nm": 1.87, "abbe_number": 28, "onset_of_direct_absorption_at_1_per_μm_eV": 4.28, "onset_above_band_gap_eV": 0.03, "onset_of_direct_absorption_at_10_per_μm_eV": 4.85, "direct_absorption_at_589_nm_per_μm": 0, "efficiency_of_an_ideal_solar_cell_0.5_μm_thick_by_direct_absorption_percent": 0.0}, "structure": {"cell": {"a": 8.591}, "sites": [["Cd", "8e", 0.1857, 0.1857, 0.1857], ["Be", "6c", 0.25, 0.5, 0], ["Si", "6d", 0.25, 0, 0.5], ["O", "24i", 0.0626, 0.3538, 0.6464], ["Te", "2a", 0, 0, 0]], "relaxed_in": "r²SCAN", "starting_structure": "a calculated one from the Materials Project"}, "ground_state": {"method": "r²SCAN", "program": "dft", "energy_above_hull_meV_per_atom": 0, "magnetic_order": "none"}, "notes_on_the_results": {"notes": ["Every transition is moved up by 0.79 eV, which makes the least direct gap 4.27 eV, as in HSE06. That is also its band gap, to within 0.02 eV.", "The transition across r²SCAN's least direct gap, at Γ, is allowed: its Kane energy 2|p|²/m is 4.61 eV, as a mean over polarisations. That is summed over the 3 transitions within about 0.03 eV of the lowest.", "Up to 11 eV, the mean ε₂, smoothed by 0.1 eV, has peaks of 2.5 at 5.6 eV, 5.0 at 6.5 eV and 4.4 at 8.3 eV.", "Spin–orbit coupling, which is left out, narrows the least direct gap by 0.15 eV, and may move the onsets by as much.", "The onsets share the error of HSE06's gap. In our tests on crystals other than halides to which it gave 4 to 6 eV, HSE06 missed 14 measured band gaps by 0.4 eV on average, nearly always too narrow, and 28 edges of absorption by as much, either way.", "The remaining notes are on the crystal's structure and ground state.", "The ground state's band edges weren't searched for again with spin–orbit coupling, so its gap with that may be too wide."]}, "run_times": {"this_property": ["HSE06 single point with band energies (46 atoms, 3×3×3 k-mesh, bands at 3 k-points): 56 s on 32 vCPUs (AMD EPYC).", "r²SCAN single point with independent-particle optics (46 atoms, 32 k-points, 322 bands, k·p interpolation between the k-points): 2.2 min on 4 vCPUs (AMD EPYC).", "r²SCAN single point with independent-particle optics (46 atoms, 32 k-points, 1 k-point for the optics, 72 empty bands): 59 s on 4 vCPUs (AMD EPYC).", "Together these used 42 vCPU-minutes."]}}